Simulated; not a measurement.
{"formula": "KCdSb", "space_group": "P4/nmm", "property": "point defect", "of": {"defect": "Tm on Cd's site"}, "method": {"name": "r²SCAN+rVV10 supercell at one k-point, searched from several starting structures in PBEsol, corrected for its size, and set against HSE06's band edges, with the 4f electrons of Tm held in the core, as many as Tm³⁺ has", "program": "VASP 6.6.1, with our DFT code for the band edges and the permittivity, and pydefect 0.10.1 for the correction", "known_error": "This sort of defect wasn't checked systematically, but donors' levels deeper than 0.1 eV were 0.4 eV from measured ones on average, and anion vacancies' 0.6 eV; any level at which the 4f shell of Tm gains or loses an electron is missing, and so is any charge that needs one; formation energies were 0.5 eV off for Schottky and Frenkel pairs, nearly all in halides, and a like calculation of neutral oxygen vacancies was 0.8 eV off; those tests had no host whose gap r²SCAN closes."}, "notes": ["Charges from +1 to −1 were calculated, in a supercell of 48 atoms whose images lie 12.6 Å apart. There, at one mean-value k-point, away from Γ, VASP relaxed eight defect structures with PBEsol, and then, with r²SCAN+rVV10, the best at each charge that the defect held. A relaxation stops, often at its first step in the second functional, once it is predicted to gain under 4 meV more in the first or 8 meV in the second, and that gain is counted. One that runs out of steps may have up to 50 meV left. The size correction (after Kumagai and Oba) uses a static permittivity of 9.7 to 19.0 by axis, from our DFT code's perturbation theory with r²SCAN. That functional gives this crystal a direct gap of only 0.08 eV, so the permittivity is a rough one, from a coarse k-mesh that avoids the points of high symmetry.", "The remaining notes are on the crystal's structure and ground state.", "A real form can lie above another if it is made at high pressure or temperature. DFT can also misrank two forms, as r²SCAN puts rutile above anatase, and hcp Co above bcc."], "caution": "Some of these results are doubtful; see the notes after them.", "values": {"host_band_gap_eV": 0.37, "stable_charges": [1, 0], "further_charges_may_be_stable": true, "transition_levels": [{"charges": "+1/0", "above_valence_band_eV": 0.36, "below_conduction_band_eV": 0.01, "kind": "shallow donor"}], "formation_energy_with_fermi_level_at_valence_band_top_eV": {"+1": -0.09, "0": 0.27}, "formation_energy_with_fermi_level_in_mid_gap_eV": 0.09, "growth_for_these_energies": {"favours_the_defect": "most", "chemical_potentials_from_elements_at_0_K_eV": {"Tm": -1.61, "Cd": -0.05}, "in_equilibrium_with": ["solid KCd₁₃ from the Materials Project", "solid TmSb from the Materials Project", "solid K₁₁Cd₂Sb₅ from the Materials Project"]}}, "structure": {"origin_choice": 2, "cell": {"a": 4.786, "c": 8.218}, "sites": [["K", "2c", 0.25, 0.25, 0.3431], ["Cd", "2a", 0.75, 0.25, 0], ["Sb", "2c", 0.25, 0.25, 0.7877]], "relaxed_in": "r²SCAN+rVV10", "starting_structure": "a calculated one from the Materials Project"}, "ground_state": {"method": "r²SCAN+rVV10", "program": "our DFT code", "energy_above_hull_meV_per_atom": 6, "magnetic_order": "none"}, "notes_on_the_results": {"notes": ["Aligned by the mean electrostatic potential, HSE06's valence-band top lies 0.12 eV below r²SCAN+rVV10's, and its conduction-band bottom 0.22 eV above r²SCAN+rVV10's, whose gap is 0.04 eV with the supercell's settings. Since its bands meet or nearly do, r²SCAN+rVV10's edges needn't be the same states as HSE06's, so whatever rests on them is rough. Spin–orbit coupling is left out, and may narrow that gap by up to a few tenths of an eV. Unless it is said below, a deep level stays put while those edges move, so its depth changes by that edge's shift.", "The level (+1/0) is shallow: no deeper state of its electron was found by a search that began in PBEsol, and a hydrogen-like model with a calculated band mass of 0.19 free-electron masses binds it by roughly 0.011 eV.", "At a charge of +1, it has 4 Sb at 2.96 Å and 4 Cd at 3.40 Å, where Cd had 4 Sb at 2.96 Å and 4 Cd at 3.38 Å.", "The 4f electrons of Tm are held in the core, so any band edge, level or trapping that they would bring is left out. At a charge of −1 the extra electrons spread widely from each of the search's usual starting structures that settled in PBEsol, whose conduction band lies too low. So three distorted starting structures were relaxed again at a k-point where that band lies 0.09 eV higher. None gave a settled structure with those electrons localised in the gap. A DX centre isn't ruled out.", "With the Fermi level less than 0.09 eV above the valence-band top its energy is below zero, so it would form until it had pushed the Fermi level back.", "With so narrow a gap in r²SCAN the bands are far from parabolic, so the band mass is rough, and so is a shallow level's depth. Only the nearest neighbours are listed, so longer bonds may be left out.", "The remaining notes are on the crystal's structure and ground state.", "The crystal lies 6 meV per atom above another structure of this formula, one built by analogy with a form of NaCdSb, in space group Pnma.", "In r²SCAN+rVV10, a gap as narrow as this crystal's is often half the real one, or less."]}, "run_times": {"this_property": ["Our DFT code, r²SCAN single point, 2 runs (6 atoms): 9 s (75 k-points) and 17 s (486 k-points) on 4 vCPUs.", "Our DFT code, r²SCAN single point with band energies, 4 runs (6 atoms, 256 k-points): from 11 s (bands at 4 k-points) to 20 s (bands at 126 k-points) on 4 vCPUs (AMD EPYC), summing to 58 s.", "Our DFT code, HSE06 single point with band energies, 6 runs (6 atoms, 72 k-points): from 50 s (bands at 3 k-points) to 77 s (bands at 6 k-points) on 16 vCPUs (AMD EPYC), summing to 6.1 min.", "Our DFT code, r²SCAN single point with band energies (6 atoms, 108 k-points, bands at 4 k-points): 6 s on 4 vCPUs (AMD EPYC).", "Our DFT code, r²SCAN DFPT permittivity and Born charges with their ground state (6 atoms, 75 k-points): 4.0 min on 4 vCPUs (AMD EPYC).", "Our DFT code, r²SCAN DFPT Γ-point phonons with their ground state (6 atoms, 75 k-points): 8.1 min on 4 vCPUs (AMD EPYC).", "pydefect, finite-size charge corrections, 7 runs: 2 s each on 4 vCPUs, summing to 14 s.", "Its runs, timed or not, include those on the perfect crystal, and any on an element, but not those behind its hull of competing phases."]}}